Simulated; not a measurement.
{"defect": "Ge in place of Si", "place": "5.8 Å into the amorphous SiO₂ from interface 1, strained Si₀.₇₅Ge₀.₂₅(001) under SiO₂", "stack": "SiO₂ on strained Si₀.₇₅Ge₀.₂₅(001)", "series": ["Ge on the Si site of amorphous SiO₂ in a stack of SiO₂ on strained Si₀.₇₅Ge₀.₂₅(001), by its depth at interface 1, strained Si₀.₇₅Ge₀.₂₅(001) under SiO₂"], "model": "The clean cell has 208 atoms and is 10.9 × 10.9 Å in the plane. It repeats 18 Å of Si₀.₇₅Ge₀.₂₅ and 12 Å of amorphous SiO₂, with no vacuum. In the plane the Si₀.₇₅Ge₀.₂₅ has r²SCAN's lattice constant of Si (a = 5.444 Å). The alloy is ordered, but its atoms that bond to the film's anions are all Si, and so are those that bear H. Its band edges are those of a 16-atom cell of another order, which in r²SCAN lay within 0.06 eV (about 10% of the gap) of the mean of six random 64-atom ones. The film is one small, fully bonded network of about 2.2 g/cm³, which stands in for the glass. The channel's atoms with one, two and three bonds to O number 2, 5 and 2 at interface 1, and 2, 5 and 0 at interface 2. The cell has the bonds of a model of SiO₂ on Si(001). That is one of 48 networks that were annealed by switching bonds under a model of springs, with six H atoms on chosen sorts of site. The learned potential PET-MAD relaxed the lowest, and r²SCAN chose among eight for a low energy, a clean gap, a small field in the channel and a usual density. The cell was aged until 47 anneals and pushes with PET-MAD proposed nothing that r²SCAN put 0.01 eV lower. r²SCAN then relaxed its atoms and its period. A real interface has many local structures, and this is only one. The disorder of so small a cell leaves a built-in field of about 0.5 V/nm in the film, in HSE06, which shifts its levels with depth. The alloy's order has two planes of pure Si and two of half Ge in turn, which a trend with depth will follow. The three planes beside interface 2 have no Ge.", "method": "Plane-wave PAW DFT in our DFT code, with waves that fade out about a cutoff of 510 eV and end at 561, the one k-point (¼, ¼, ¼) and 0.01 eV of Gaussian smearing. The meta-GGA r²SCAN and the screened hybrid HSE06 each relaxed all the atoms, at a fixed lattice. The learned potential PET-MAD, which knows no charge, relaxed 48 starts near this site and proposed 10 forms. Rough neutral single points, and then the relaxed states' orbitals, suggested which charges could be stable with the Fermi level between about -1.6 and 2.5 eV on HSE06's scale below. No charge past ±4 was tried, nor past ±2 in a cell that differs from the clean one only by an O atom or an added H. r²SCAN relaxed the likeliest forms, and some that were built by rule, with the charge 0, −1 or −2. In each charge that it held, it also relaxed any new form among the lowest two that another learned potential found from those forms and 32 or more distortions. That search had two rounds, whose starts and forms are counted together, repeats included. The second had more and other distortions, and handed up to twice as many forms to r²SCAN. HSE06 relaxed the lowest of them and further starts, with the charge 0 or −1. Each charge's lowest state was then solved again, in every functional, with a free spin and a search for lower electronic states. A charge counts only if it stays at the defect. Its periodic images are removed by this study's own solution of Komsa and Pasquarello's model, with a Gaussian charge and a fitted dipole between layers of calculated permittivity, lined up at the far atoms. As a check, HSE06 relaxed each state again in a cell of twice the area, without that search. A layer's band edges are calculated apart, in the same functional on a k-mesh, and lined up by the potential at its inner atoms. They are the bulk material's, and lack a thin layer's confinement, though a monolayer's are those of the lone sheet. A crystal's have r²SCAN's shift from spin–orbit coupling, which nothing else has, and a glass's lie in the tails of its bands. No energy has vibrations or temperature.", "known_errors": "Against 10 measured levels of dangling bonds at Si and SiC under SiO₂, HSE06 was 0.58 eV off on average (28% of the gap). That failed our check, as it did no better between like cases than predicting no change. On Si its +1/0 levels were on average 0.31 eV too low (28%), and its 0/−1 levels 0.13 eV too high (12%). On SiC those of a C adatom over a second-layer C, which may not be the measured centre, were 2.01 eV too high (62%). Against 46 measured levels of main-group defects in bulk crystals, placed in the middle of such stacks' channels, HSE06 gave a value for 43, and was 0.13 eV off on average (7% of the gap). That missed our marks, but beat predicting no change between like cases. Against 24 measured levels of transition metals placed likewise, HSE06 was 0.18 eV off on average (13% of the gap). That passed our check. Against 9 measured levels in insulators, which are less surely assigned, HSE06 gave a value for 7, and was 0.54 eV off on average (8% of the insulator's calculated gap), mostly too low. That missed our marks, but beat predicting no change between like cases. Against 36 measured valence offsets at insulators, HSE06 was 0.73 eV off on average (36% of their size), mostly too low. That missed our marks, but beat predicting no change between like cases. HSE06's isotropic hyperfine couplings were a median of 22% from 9 measured ones. That missed our marks, but beat predicting no change between like cases. A 4×4 k-mesh moved r²SCAN's formation energies of seven defects by up to 0.03 eV (about 1%) in a stack on Si that is 12 Å wide, and a Si vacancy's by 0.18 eV (about 5%) in one of 11 Å. The search for forms had one round unless the method says two, and it can miss a lower one, above all in a glass. After one round, a harder search put some charge over 0.1 eV lower in r²SCAN in 18 of 70 random defects, by 0.55 eV on average (19% of those formation energies) and up to 1.3. After two, a third round did so in 8 of 50 others, by 0.47 eV on average (23% of those formation energies) and up to 1.0. A state with fewer than two unpaired electrons had our DFT code's light search for lower electronic states, and its standard one lowered none of 180 such states. In 139 defects, VASP's r²SCAN levels on the same structures differed by 0.02 eV on average (0.8% of the first layer's HSE06 gap).", "notes": ["None of the other charges that were tried gave HSE06 a deep level in that range. This cell can't show a shallow level.", "The defect may have further levels in its own layer's wider gap, since a charge whose orbital lies in the bands of Si₀.₇₅Ge₀.₂₅ can't be kept on it here."], "conventions": "Edges, levels and orbitals count from each functional's own valence edge of Si₀.₇₅Ge₀.₂₅, where that layer comes nearest to the defect. A formation energy has the Fermi level there, and exchanges atoms with Ge and Si. A solid element has its r²SCAN structure, a dense k-mesh, and no spin unless it's Cr, Mn, Fe, Co or Ni. Atoms keep their numbers in the clean stack. The near atoms' places count from the defect's centre, with z across the layers. Each is at its periodic image nearest that, so a bond may cross the cell's edge. An IAO charge is an atom's charge in our DFT code's intrinsic atomic orbitals.", "the_site_in_the_clean_stack_in_HSE06": {"atoms": [{"atom": "Si132", "bonds_angstrom": ["O 1.612", "O 1.618", "O 1.619", "O 1.625"], "bond_angles_degrees": [107.2, 107.6, 107.8, 109.1, 112.2, 112.7], "iao_charge": 1.85}]}, "band_edges_eV": {"HSE06": {"Si₀.₇₅Ge₀.₂₅": {"valence": 0.0, "conduction": 0.91}, "amorphous SiO₂": {"valence": -4.09, "conduction": 3.38}}, "HISS": {"Si₀.₇₅Ge₀.₂₅": {"valence": 0.0, "conduction": 1.17}, "amorphous SiO₂": {"valence": -4.61, "conduction": 3.93}}, "TASK": {"Si₀.₇₅Ge₀.₂₅": {"valence": 0.0, "conduction": 0.84}, "amorphous SiO₂": {"valence": -3.89, "conduction": 4.61}}, "r²SCAN": {"Si₀.₇₅Ge₀.₂₅": {"valence": 0.0, "conduction": 0.57}, "amorphous SiO₂": {"valence": -3.48, "conduction": 2.88}}, "G₀W₀ from HSE06, in the bulk crystal, on HSE06's scale, with no like correction to the defect's levels": {"known_error": "G₀W₀'s edges aren't shown to be better than the hybrids'. It has no vertex terms or vibrations, its gap of Si is 1.41 eV, or 26% over the 1.12 measured at room temperature, and a start from r²SCAN made seven crystals' gaps 6 to 15% narrower.", "Si₀.₇₅Ge₀.₂₅": {"valence": -0.55, "conduction": 0.63}}}, "lowest held charges as the Fermi level rises through the gap of Si₀.₇₅Ge₀.₂₅": {"HSE06": ["0"], "HISS": ["0"], "TASK": ["0"], "r²SCAN": ["0"]}, "charge_states": [{"charge": "0", "formation_energy_eV": {"HSE06": 3.68, "HISS": 3.9, "r²SCAN": 3.76}, "in_HSE06": {"net_spin_moment_mu_B": 0, "atoms": [{"atom": "Ge209", "bonds_angstrom": {"O182": 1.725, "O180": 1.733, "O158": 1.737, "O193": 1.741}, "bond_angles_degrees": [104.3, 107.1, 107.4, 109.8, 113.7, 114.1], "iao_charge": 1.72}], "new_bonds_angstrom": {"O158–Ge209": 1.74, "O180–Ge209": 1.73, "O182–Ge209": 1.73, "O193–Ge209": 1.74}, "largest_move_of_a_host_atom_angstrom": {"within 5 Å": 0.17, "beyond": 0.06}, "included_correction_for_periodic_images_eV": 0.0, "near_atoms_angstrom": {"Ge209": [0.0, 0.0, 0.0], "O182": [1.02, -0.98, 0.98], "O180": [-0.88, 0.97, 1.13], "O158": [-1.09, -1.07, -0.83], "O193": [0.87, 1.08, -1.05], "Si119": [-2.33, 1.66, 1.09], "Si127": [-1.56, -1.19, -2.38], "Si137": [0.83, 2.66, -1.43], "Si141": [1.9, -2.34, 0.94], "O188": [-0.41, -0.41, -3.21], "O168": [-2.77, 1.76, -0.45], "O149": [2.49, -2.55, -0.54], "O198": [-0.68, 3.19, -1.61], "O153": [1.52, 3.49, -0.22], "O194": [2.53, 2.29, 1.92], "O148": [-3.48, 0.71, 1.74], "O181": [-0.91, 0.62, 3.86]}}, "change of HSE06's formation energy in a cell of twice the area, eV": 0.0}], "to_add_to_HSE06's_formation_energies_eV": {"with Si from amorphous SiO₂ that is in equilibrium with the element O": -8.58}, "charges_tried_and_not_held": {"HSE06": {"−1": "an electron lay in the stack's own empty states, wholly or in part"}, "r²SCAN": {"−1": "an electron lay in the stack's own empty states, wholly or in part", "−2": "an electron lay in the stack's own empty states, wholly or in part"}}, "agreement_of_the_functionals": {"formation_energies_of_one_sign": "1 of 1"}, "run_times": ["r²SCAN relaxation in our DFT code, 7 runs (208 atoms): 37 to 385 s each on 16 vCPUs (AMD EPYC, Intel Xeon).", "search of the defect's forms with the learned potential PET-MAD, 2 runs (208 atoms): 138 to 297 s each on 16 vCPUs (AMD EPYC, Intel Xeon).", "r²SCAN single point with a search for lower states in our DFT code, 2 runs (208 atoms): 97 to 210 s each on 16 vCPUs (AMD EPYC, Intel Xeon).", "r²SCAN rough single points on the proposed forms in our DFT code, 4 runs (208 atoms): 19 to 111 s each on 16 vCPUs (AMD EPYC, Intel Xeon, Intel Xeon 6975P-C, Intel Xeon Platinum 8488C).", "relaxations with a learned potential, and not DFT, 2 runs (208 atoms): 6 to 7 s each on one shared H100.", "HSE06 relaxation in our DFT code, 3 runs (208 atoms): 221 to 2,871 s each on 16 vCPUs (AMD EPYC, Intel Xeon).", "HSE06 single point with a search for lower states in our DFT code (208 atoms): 34 s on one H100.", "HSE06 single point with a search for lower states in our DFT code (208 atoms): 517 s on 32 vCPUs (AMD EPYC).", "HISS single point with a search for lower states in our DFT code (208 atoms): 813 s on 32 vCPUs (AMD EPYC).", "HISS single point with a search for lower states in our DFT code (208 atoms): 58 s on one H200.", "TASK single point with a search for lower states in our DFT code, 2 runs (208 atoms): 91 to 218 s each on 16 vCPUs (AMD EPYC, Intel Xeon).", "HSE06 relaxation in our DFT code (416 atoms): 40 s on one H200.", "HSE06 relaxation in our DFT code (416 atoms): 607 s on 32 vCPUs (Intel Xeon)."]}